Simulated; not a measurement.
{"formula": "Sr3Si2B6O16", "space_group": "P-1", "property": "electric field gradients and quadrupole couplings", "method": {"name": "r²SCAN", "program": "dft", "known_error": "In our tests on 74 crystals, 83 quadrupole couplings of various elements lay typically 10% from the measured ones, and within 25% four times in five, though small ones can be far off."}, "notes": ["The gradients are for atoms at rest. Vzz is the tensor's principal value of largest size. A coupling is the size of eQVzz/h, for the isotope's tabulated quadrupole moment Q (Stone, IAEA, INDC(NDS)-0833, 2021). A site's number counts its element's sites in the structure's order.", "The remaining notes are on the crystal's structure and ground state.", "The gap in r²SCAN is typically 20 to 30% too narrow, by our tests."], "caution": "Some of these results are doubtful; see the notes after them.", "values": {"sites": {"Sr1": {"Vzz_1e21_V_per_m2": 8.59, "asymmetry": 0.68, "isotope": "87Sr", "quadrupole_coupling_size_MHz": 63.4, "highest_NQR_line_MHz": 10.2}, "Sr2": {"Vzz_1e21_V_per_m2": 3.35, "asymmetry": 0.96, "isotope": "87Sr", "quadrupole_coupling_size_MHz": 24.7, "highest_NQR_line_MHz": 3.8}, "Si": {"Vzz_1e21_V_per_m2": 1.36, "asymmetry": 0.75}, "B1": {"Vzz_1e21_V_per_m2": -0.23, "asymmetry": 0.93, "Vzz_axis": "at 29° to its shortest bond (to O)", "isotope": "11B", "quadrupole_coupling_size_MHz": 0.229, "highest_NQR_line_MHz": 0.13}, "B2": {"Vzz_1e21_V_per_m2": -0.42, "asymmetry": 0.78, "Vzz_axis": "at 16° to its shortest bond (to O)", "isotope": "11B", "quadrupole_coupling_size_MHz": 0.409, "highest_NQR_line_MHz": 0.224}, "B3": {"Vzz_1e21_V_per_m2": 2.85, "asymmetry": 0.3, "Vzz_axis": "at 88° to its shortest bond (to O)", "isotope": "11B", "quadrupole_coupling_size_MHz": 2.79, "highest_NQR_line_MHz": 1.42}, "O1": {"Vzz_1e21_V_per_m2": 8.88, "asymmetry": 0.29, "isotope": "17O", "quadrupole_coupling_size_MHz": 5.5, "highest_NQR_line_MHz": 1.62}, "O2": {"Vzz_1e21_V_per_m2": -6.31, "asymmetry": 0.24, "isotope": "17O", "quadrupole_coupling_size_MHz": 3.91, "highest_NQR_line_MHz": 1.16}, "O3": {"Vzz_1e21_V_per_m2": 8.55, "asymmetry": 0.46, "isotope": "17O", "quadrupole_coupling_size_MHz": 5.29, "highest_NQR_line_MHz": 1.53}, "O4": {"Vzz_1e21_V_per_m2": 7.72, "asymmetry": 0.42, "isotope": "17O", "quadrupole_coupling_size_MHz": 4.78, "highest_NQR_line_MHz": 1.39}, "O5": {"Vzz_1e21_V_per_m2": 9.89, "asymmetry": 0.53, "isotope": "17O", "quadrupole_coupling_size_MHz": 6.12, "highest_NQR_line_MHz": 1.75}, "O6": {"Vzz_1e21_V_per_m2": 9.22, "asymmetry": 0.98, "isotope": "17O", "quadrupole_coupling_size_MHz": 5.71, "highest_NQR_line_MHz": 1.51}, "O7": {"Vzz_1e21_V_per_m2": 8.53, "asymmetry": 0.38, "isotope": "17O", "quadrupole_coupling_size_MHz": 5.28, "highest_NQR_line_MHz": 1.54}, "O8": {"Vzz_1e21_V_per_m2": 8.62, "asymmetry": 0.56, "isotope": "17O", "quadrupole_coupling_size_MHz": 5.33, "highest_NQR_line_MHz": 1.52}}}, "structure": {"cell": {"a": 4.943, "b": 7.312, "c": 8.329, "alpha": 76.55, "beta": 77.62, "gamma": 89.26}, "sites": [["Sr", "1a", 0, 0, 0], ["Sr", "2i", 0.0981, 0.5931, 0.7495], ["Si", "2i", 0.2894, 0.1855, 0.5538], ["B", "2i", 0.2775, 0.7434, 0.3068], ["B", "2i", 0.4667, 0.0867, 0.246], ["B", "2i", 0.4659, 0.3121, 0.9624], ["O", "2i", 0.0243, 0.3008, 0.6222], ["O", "2i", 0.1903, 0.3229, 0.9865], ["O", "2i", 0.2757, 0.1775, 0.363], ["O", "2i", 0.2866, 0.9794, 0.6822], ["O", "2i", 0.3332, 0.9352, 0.2039], ["O", "2i", 0.3628, 0.6109, 0.1963], ["O", "2i", 0.403, 0.7723, 0.909], ["O", "2i", 0.4226, 0.7069, 0.4483]], "relaxed_in": "r²SCAN", "starting_structure": "a guess, made by putting other elements into another crystal's structure, and relaxing or resizing it with learned potentials"}, "ground_state": {"method": "r²SCAN", "program": "dft", "energy_above_hull_meV_per_atom": 0, "magnetic_order": "none"}, "notes_on_the_results": {"notes": ["By Löwdin's projections, B1's p orbital along the axis of Vzz holds 0.59 electrons, and the two across it 0.58 each on average; B2's p orbital along the axis of Vzz holds 0.61 electrons, and the two across it 0.58 each on average; B3's p orbital along the axis of Vzz holds 0.50 electrons, and the two across it 0.64 each on average. These counts move charge from anions to cations, so they compare only between sites with like neighbours, and to about 0.03 electron. In our tests an imbalance of under 0.2 electron followed the gradient poorly.", "Where the asymmetry is near 1, Vzz's sign and axis say little."]}, "run_times": {"this_property": ["r²SCAN single point with electric field gradients (27 atoms, 144 k-points): 11 s on 16 vCPUs (AMD EPYC).", "r²SCAN single point (27 atoms, 144 k-points): 20 s on 16 vCPUs (AMD EPYC).", "Together these used 8.3 vCPU-minutes."]}}